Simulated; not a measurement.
{"property": "capture of carriers at a defect's level", "host": "monoclinic ZrO₂", "formula": "ZrO2", "space_group": "P2_1/c", "defect": "N on a site of O", "symbol": "N_O", "level": "(+4/+3)", "lies_on": "site 2 of O's 2 kinds (3 Zr at a mean 2.09 Å in the crystal)", "method": "Every value is calculated by DFT, and not measured, in our plane-wave PAW DFT code. Each is under its method's name: the screened hybrid HSE06; DD-r²SCAN, which is r²SCAN with a share of 1/ε∞ = 0.206 of unscreened exact exchange; the middle-range hybrid HISS; or plain r²SCAN, whose gap is too narrow. The cell has 144 sites, on r²SCAN's lattice, with one mean-value k-point and smooth cutoffs centred on 510 eV (HSE06 and HISS) and 540 eV (DD-r²SCAN and r²SCAN). Each charge's start came from a search of many sites, shapes and spins in r²SCAN and HSE06, on an earlier build. HSE06 relaxed those starts. To find two states that a downhill path joins, one charge's structure is then given the other charge and relaxed. Each method relaxed both states at those spins, and followed each along the line through the minima, with closed shells kept unpolarised. Lower electronic states were searched for at both minima's structures, and not at the other points. The points take a looser SCF tolerance than the default, which moved a test's energy by under 0.2 meV. Where the carrier leaves its orbital on the defect, the difference of the two curves is extended as a straight line. Levels have Kumagai and Oba's correction (Phys. Rev. B 89, 195205), and count from that method's own band edges. The ions beyond the cell are added, as a second vibration that a point charge displaces, to the relaxation energies, Huang–Rhys factors, light, barriers and cross-sections. Cross-sections follow Alkauskas, Yan and Van de Walle (Phys. Rev. B 90, 075202), on each method's anharmonic curves. All take HSE06's electron–phonon coupling with the bands within 26 meV of the edge, uncorrected for the cell's charge, and a point charge's Sommerfeld factor at HSE06's harmonic mean mass. That analysis is by our own code. There is no spin–orbit coupling, dispersion term, vibrational entropy or narrowing of the gap by vibrations.", "lab_check": {"result": "This kind missed most of the marks that were set before it was compared with measurements. Only its levels passed. The figures are HSE06's, mostly for Si, Ge and GaN, and no gate oxide or silicon nitride was checked.", "levels": "Passed in HSE06 and DD-r²SCAN, and missed in the other two. 55 of 57 were found, and missed by 0.13 eV on average (10% of the gap), and by up to 0.67. DD-r²SCAN's missed by 0.13, HISS's by 0.18 and r²SCAN's by 0.28. Differences within a host missed by 0.14 eV, which is 90% of their mean size, though those over 0.2 eV had the right sign in 93% of pairs. The only three in oxides (Ga₂O₃ and ZnO) were all about 0.4 eV too shallow (34 to 71% of their depth). HSE06's gaps of GaN and AlN are 8% too narrow, and the other hybrids' 5 to 16% too wide. Oxides' gaps may be further off.", "relaxation_energies": "Missed. 20 were too large by 0.17 eV on average (53% of the measured mean), as an offset and not a factor, and the other hybrids' were larger still. In GaN about 0.07 eV of that comes from how the measured ones are defined. Changes within a host were good to 28%, and those over 0.1 eV had the right sign in 96% of pairs. Ten phonon energies were 37% too low, largely as they leave out the ions beyond the cell.", "light": "Missed. All 16 energies were too low, by 0.45 eV on average (17%; DD-r²SCAN's missed by 12% and HISS's by 11%) and by up to 1.3 in ZnO, though changes over 0.2 eV within a host all had the right sign. Ten widths in GaN were within 11% on average, but their order was unreliable.", "cross_sections": "Missed badly. 30 of 44 got a value. The 16 that release under three times their relaxation energy were off by a median factor of 10, and by up to 10⁵. The other 14 were off by a median factor of about 6,000, and by up to 10¹⁰ or more, nearly all too low, as were all 7 at attractive centres.", "barriers": "Missed. The cross-sections' own had a value for only 11, which missed by 0.02 eV on average, or as much as their size. Of the 16 classical barriers on the curves, 8 were under 0.1 eV, and the rest were 0.12 to 2.3 eV. So a high barrier or a small cross-section here doesn't show that the real capture is slow."}, "known_error": "A random sample, of 69 levels of 25 defects, was repeated in HSE06 in a cell about twice as large, at one k-point. In gaps over 2 eV the levels moved by 0.3% of the gap on average, the relaxation energies by 1.5% of their mean and the barriers by 5% of theirs. In narrower gaps those were 1.3%, 7% and 27%, the last mostly in a few cases. Cross-sections typically moved under twofold, but at worst by over 10⁵ (in Ge). By the later, fuller set of those repeats, about one in nine distances between the minima, and one in seven Huang–Rhys factors, moved by 10% or more. Searching 26 crossings in all coordinates changed their barriers by about 20% of their mean, and lowered 5 by over 0.1 eV. In a small cell, VASP's HSE06 repeated 172 sums of the two relaxation energies to 0.3% of their mean in the wider gaps, and to 0.5% in the narrower. In one more it ended in another electronic state, and was 55% higher. A barrier that rests on an extended curve is rough. Searching 61 defects again, with three times the random moves, found a lower state at 7 of their 183 stable charges (4%).", "definitions": "Q is the mass-weighted distance along the straight line from the higher charge's minimum (x = 0) to the lower's (x = 1). A charge's relaxation energy is its energy at the other's structure above its own minimum. Its phonon energy is from the cell's curvature along Q about that minimum, and its Huang–Rhys factor counts the phonons in its relaxation. A barrier on the curves is the least classical energy at which the two states meet, with the carrier at its band's edge. Tunnelling or a crossing off the line can make a real activation energy far lower, and a repulsive centre's field adds to it. Marcus's is (released − λ)²/4λ, for the mean relaxation energy λ, where the two are within twofold. A capture is inverted if it releases more than the final charge's relaxation energy. Light's energies are vertical ones, between the level and that band's edge. They're given where they lie in the gap and both charges keep the carrier on the defect, and don't show that it glows. A width is at half height, for a Gaussian. It takes one vibration along the line for all those in the cell, and so is narrower than they would give wherever soft and stiff ones both take part. A cross-section is for direct capture by many phonons alone, into one final structure, and is the coefficient over √(3kT/m), with the density-of-states mass. It leaves out capture through excited or hydrogen-like states, other vibrations, Auger capture and light, so a real one can be far larger. The carrier is taken to be in its band, though many oxides trap holes by themselves. A host's atom between the sites, with an empty site beside it, has sometimes just swung aside by about 1 Å, with its bonds whole. A small v is a vacancy.", "notes_with_values_in_HSE06_unless_they_name_another_method": ["In this host HSE06 traps a hole with no defect, about 0.18 eV from its band's edge. So a defect binds one only by as much as its level is deeper than that.", "Some of these results are doubtful; see the notes after them."], "band_gap_eV": {"HSE06": 5.29, "DD-r²SCAN": 6.01, "HISS": 6.14, "r²SCAN": 4.15}, "level_above_valence_band_eV": {"HSE06": 1.47, "DD-r²SCAN": 1.82, "HISS": 1.97, "r²SCAN": 0.7}, "distance_between_the_minima_u½Å": {"HSE06": 2.19, "DD-r²SCAN": 2.19, "HISS": 2.22, "r²SCAN": 2.09}, "longest_move_of_an_atom_Å": {"HSE06": 0.16, "DD-r²SCAN": 0.16, "HISS": 0.16, "r²SCAN": 0.16}, "part_of_each_relaxation_energy_from_ions_beyond_the_cell_eV": 0.27, "states": [{"charge": 4, "net_spin_μB": 1, "structure_in_HSE06": "One O lies between the sites, with 1 N at 1.33 Å, 6 O at 2.24 to 2.86 Å and 2 Zr at 2.31 Å. One N lies between the sites, with 2 O at 1.33 to 1.34 Å and 3 Zr at 2.35 to 2.78 Å. A 3-fold site of O is empty, 1.93 Å from the O and 1.05 Å from the N. A 3-fold site of O is empty, 1.06 Å from the O and 2.36 Å from the N. The two empty sites are 2.80 Å apart. Those two atoms are 1.33 Å apart.", "relaxation_is_a_rough_one_from_an_extended_curve_in": "r²SCAN", "relaxation_energy_eV": {"HSE06": 1.33, "DD-r²SCAN": 1.38, "HISS": 1.46, "r²SCAN": 1.18}, "phonon_energy_meV": {"HSE06": 45, "DD-r²SCAN": 46, "HISS": 46, "r²SCAN": 44}, "Huang_Rhys_factor": {"HSE06": 27.0, "DD-r²SCAN": 27.0, "HISS": 29.0, "r²SCAN": 24.0}}, {"charge": 3, "net_spin_μB": 0, "structure_in_HSE06": "One O lies between the sites, with 1 N at 1.43 Å, 2 Zr at 2.22 to 2.25 Å and 5 O at 2.35 to 2.81 Å. One N lies 0.92 Å from a 3-fold site of O, with 2 O at 1.43 to 1.45 Å and 3 Zr at 2.22 to 2.71 Å. A 3-fold site of O is empty, 1.05 Å from the O and 2.46 Å from the N. Those two atoms are 1.43 Å apart.", "relaxation_energy_eV": {"HSE06": 1.31, "DD-r²SCAN": 1.35, "HISS": 1.43, "r²SCAN": 1.2}, "phonon_energy_meV": {"HSE06": 42, "DD-r²SCAN": 43, "HISS": 44, "r²SCAN": 42}, "Huang_Rhys_factor": {"HSE06": 27.0, "DD-r²SCAN": 28.0, "HISS": 29.0, "r²SCAN": 25.0}}], "electron_capture": {"reaction": "N_O(+4) + e⁻ → N_O(+3)", "centre": "attractive", "energy_released_eV": {"HSE06": 3.82, "DD-r²SCAN": 4.19, "HISS": 4.17, "r²SCAN": 3.45}, "Marcus's_barrier_eV": {"HSE06": 1.19, "DD-r²SCAN": 1.46, "HISS": 1.29, "r²SCAN": 1.07}, "emitted_light_eV": {"HSE06": 2.51, "DD-r²SCAN": 2.84, "HISS": 2.74, "r²SCAN": 2.25}, "its_width_at_0_K_eV": {"HSE06": 0.6, "DD-r²SCAN": 0.62, "HISS": 0.63, "r²SCAN": 0.58}, "absorbed_light_that_frees_the_carrier_eV": {"HSE06": 5.15, "DD-r²SCAN": 5.57, "HISS": 5.63}, "doubts_on_the_cross_section": "An attractive centre often captures much faster through its hydrogen-like states.", "direct_multiphonon_cross_section_at_300_K_cm²": {"HSE06": "under 1e-24", "DD-r²SCAN": "under 1e-24", "HISS": "under 1e-24", "r²SCAN": 4.7e-24}, "in_HSE06": {"coupling_eV_per_u½Å": 0.0094, "coupling_taken_at": "N_O(+3)", "Sommerfeld_factor_at_300_K": 39.0}}, "hole_capture": {"reaction": "N_O(+3) + h⁺ → N_O(+4)", "centre": "repulsive", "energy_released_eV": {"HSE06": 1.47, "DD-r²SCAN": 1.82, "HISS": 1.97, "r²SCAN": 0.7}, "barrier_rests_on_an_extended_curve_in": "r²SCAN", "barrier_on_the_curves_eV": {"HSE06": 0.0, "DD-r²SCAN": 0.04, "HISS": 0.05, "r²SCAN": 0.05}, "Marcus's_barrier_eV": {"HSE06": 0.0, "DD-r²SCAN": 0.04, "HISS": 0.05, "r²SCAN": 0.05}, "emitted_light_eV": {"HSE06": 0.14, "DD-r²SCAN": 0.44, "HISS": 0.5}, "absorbed_light_that_frees_the_carrier_eV": {"HSE06": 2.78, "DD-r²SCAN": 3.17, "HISS": 3.39, "r²SCAN": 1.9}, "no_cross_section": "No usable electron–phonon coupling was obtained."}, "agreement_between_methods": {"the_level_lies": {"in the gap's lower half": "HSE06, DD-r²SCAN, HISS and r²SCAN"}, "the_lower_barrier_on_the_curves_is": {"the hole's": "HSE06, DD-r²SCAN, HISS and r²SCAN"}, "the_electron's_capture_is": {"inverted": "HSE06, DD-r²SCAN, HISS and r²SCAN"}, "the_hole's_capture_is": {"inverted": "HSE06, DD-r²SCAN and HISS", "not inverted": "r²SCAN"}, "range_of_λ_among_the_hybrids_as_percent_of_its_mean": 9}, "atoms_in_HSE06": {"orbital_that_takes_the_carrier": "By Löwdin's projections at x = 0.5 and one k-point, which can make like atoms differ, it has 43% on N1 (mostly p), 18% on O1 (mostly p), 13% on O2 (mostly p) and 8% on Zr4 (mostly d), and 1% on the half of the atoms that is furthest from the defect.", "bonds_and_near_distances_that_change_most_Å_from_+4_to_+3": ["Zr1–N1 2.553 → 2.379", "Zr6–O2 2.669 → 2.518", "Zr4–N1 2.352 → 2.218", "O1–Zr4 3.107 → 2.985", "Zr4–O2 2.270 → 2.152", "O1–O2 2.24 → 2.35", "O2–N1 1.341 → 1.445"], "columns": "atom | place at x = 0, in Å from the defect's middle | move to x = 1, in Å | moments at x = 0 and 1, in μB | Bader charges likewise", "nearest_atoms": ["N1 | 0.15 -0.20 0.85 | -0.01 0.13 0.10 | 0.45 0.00 | 0.09 -0.28", "O1 | 0.07 -0.33 -0.47 | -0.01 0.04 0.00 | 0.20 0.00 | -0.80 -0.92", "O2 | 0.34 -1.35 1.51 | 0.00 0.02 0.12 | 0.17 0.00 | -0.82 -0.92", "Zr1 | 1.55 1.85 1.45 | -0.03 -0.05 -0.02 | 0.03 0.00 | 2.70 2.70", "Zr3 | -1.21 1.56 -0.81 | 0.01 -0.05 0.01 | 0.01 0.00 | 2.70 2.71", "O3 | -1.98 0.29 -2.38 | -0.02 -0.01 -0.02 | 0.00 0.00 | -1.40 -1.40", "Zr4 | -1.83 -0.86 1.94 | 0.09 0.02 -0.08 | 0.06 0.00 | 2.67 2.66", "Zr5 | -0.70 -0.92 -3.55 | 0.00 0.00 0.00 | 0.00 0.00 | 2.72 2.72", "O5 | 0.60 2.33 -0.42 | -0.01 0.03 -0.01 | 0.00 0.00 | -1.34 -1.34", "O6 | 1.05 -1.82 -3.01 | -0.02 0.01 0.01 | 0.00 0.00 | -1.34 -1.34", "O7 | 2.59 0.21 0.19 | 0.03 0.01 0.00 | 0.01 0.00 | -1.37 -1.36", "O8 | -0.73 -0.09 3.54 | -0.01 0.01 0.06 | 0.00 0.00 | -1.35 -1.35", "Zr6 | 1.00 -1.15 4.09 | -0.01 0.00 -0.03 | 0.00 0.00 | 2.74 2.73"]}, "curves_in_HSE06": {"columns": "x | Q in u½Å | the cell's energy in eV above its own minimum, of N_O(+4) | of N_O(+3). Brackets mark a point that the curve leaves out, as one charge's electrons are changing their state there or before it, and a dash one that wasn't obtained.", "points": ["-1.45 | -3.16 | 2.609 | 6.039", "-1.07 | -2.35 | 1.409 | 4.407", "-0.71 | -1.56 | 0.609 | 3.031", "-0.36 | -0.78 | 0.147 | 1.900", "0.00 | 0.00 | 0.000 | 1.035", "0.25 | 0.55 | 0.070 | 0.583", "0.50 | 1.09 | 0.275 | 0.259", "0.75 | 1.64 | 0.608 | 0.065", "1.00 | 2.19 | 1.059 | 0.000", "1.37 | 2.99 | 1.900 | 0.140", "1.76 | 3.86 | (2.494) | 0.600", "2.17 | 4.74 | – | 1.399", "2.59 | 5.67 | – | 2.598"]}, "host_crystal": {"primitive_cell_Å": ["5.1534 0.0000 -0.0098", "0.0000 5.2249 0.0000", "-0.8617 0.0000 5.2606"], "supercell_matrix": [[-1, -2, -1], [1, -2, 1], [-2, 1, 1]], "nearest_image_Å": 12.5, "means_over_directions_in_r²SCAN": {"optical_permittivity": 4.86, "static_permittivity": 20.1, "mean_longitudinal_optical_phonon_meV": 87}, "masses_of_one_band_and_valley_in_HSE06": {"electron": {"density_of_states": 3.1, "harmonic_mean": 1.4}, "hole": {"density_of_states": 3.3, "harmonic_mean": 2.6}}}, "notes_on_the_results": {"notes_with_values_in_HSE06_unless_they_name_another_method": ["This N_O(+4) lies 0.21 eV above the lowest that was found at that charge, and so is metastable.", "In N_O(+4), N has left its site.", "N_O(+3) is never the lowest charge (a negative U), by at least 0.16 eV: +4 and +2 are equal at 1.52 eV from the valence band's edge.", "In the search for starts N_O(+3) had another spin within 0.1 eV, so its spin is undecided."]}, "run_times": ["HSE06 relaxation and search for lower electronic states in our DFT code, 4 runs (144 atoms): 25 to 27 s each on one H100.", "HSE06 in our DFT code: both charges' relaxations, the points of both curves, and the searches for lower electronic states (144 atoms): 162 s on one H100.", "HSE06 relaxation of the perfect supercell, and band edges in the primitive cell, in our DFT code (144 atoms): 16 s on one H200.", "HSE06 electron–phonon couplings with the band edges in our DFT code (144 atoms): 130 s on one H100.", "DD-r²SCAN in our DFT code: both charges' relaxations, the points of both curves, and the searches for lower electronic states (144 atoms): 199 s on one H100.", "DD-r²SCAN relaxation of the perfect supercell, and band edges in the primitive cell, in our DFT code (144 atoms): 24 s on one H200.", "HISS in our DFT code: both charges' relaxations, the points of both curves, and the searches for lower electronic states (144 atoms): 272 s on one H100.", "HISS relaxation of the perfect supercell, and band edges in the primitive cell, in our DFT code (144 atoms): 33 s on one H200.", "r²SCAN in our DFT code: both charges' relaxations, the points of both curves, and the searches for lower electronic states (144 atoms): 720 s on 32 vCPUs (AMD EPYC 9755).", "r²SCAN relaxation of the perfect supercell, and band edges in the primitive cell, in our DFT code (144 atoms): 12 s on 32 vCPUs (AMD EPYC)."]}